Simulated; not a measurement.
{"formula": "NaMgIrH4", "space_group": "P2_1/m", "property": "Mössbauer parameters", "of": {"nucleus": "193Ir"}, "method": {"name": "r²SCAN", "program": "dft", "known_error": "These runs use's own PAW data, which differ from the ground state's."}, "notes": ["Spin–orbit coupling is left out, which can move the gradients at and beside Ir. In our tests it moved some heavy elements' by next to nothing, and Bi's in Bi₂Se₃ by over half.", "The remaining notes are on the crystal's structure and ground state.", "The gap in r²SCAN is typically 20 to 30% too narrow, by our tests."], "structure": {"cell": {"a": 5.333, "b": 4.818, "c": 6.188, "beta": 101.63}, "sites": [["Na", "2e", 0.1265, 0.25, 0.3869], ["Mg", "2e", 0.6643, 0.25, 0.9608], ["Ir", "2e", 0.1309, 0.25, 0.8878], ["H", "2e", 0.3551, 0.25, 0.1139], ["H", "2e", 0.8693, 0.25, 0.684], ["H", "4f", 0.2603, 0.0182, 0.7495]], "relaxed_in": "r²SCAN", "starting_structure": "a calculated one from the Alexandria database"}, "values": {"sites": {"Ir": {"isomer_shift_mm_per_s": -0.03, "quadrupole_splitting_mm_per_s": -2.37, "Vzz_1e21_V_per_m2": -15.3, "asymmetry": 0.22, "Vzz_axis": "towards a neighbouring H"}}}, "ground_state": {"method": "r²SCAN", "program": "dft", "energy_above_hull_meV_per_atom": 39, "magnetic_order": "none"}, "notes_on_the_results": {"notes": ["The parameters are for atoms at rest. Velocities are for the γ ray of 73 keV. The splitting has the sign of eQVzz, for the ground level's tabulated quadrupole moment Q of +751 mb (Stone, IAEA, INDC(NDS)-0833, 2021).", "By Löwdin's projections in the DFT code, Ir's d orbitals hold 8.31 electrons, and dxy + dx²−y² − (dxz + dyz)/2 − dz² is +0.09, with z along the axis of Vzz. These counts move charge from anions to cations, so they compare only between sites with like neighbours, and to about 0.03 electron. A positive imbalance makes Vzz more positive, but uneven p orbitals, which aren't counted, often outweigh it.", "The isomer shift is against Ir metal, from the density at the nucleus by a straight line that is fitted to the measured shifts of 7 sites. So few sites make the known error itself unsure, and five of them are complex ions, which we calculated in salts of our own choice."]}, "run_times": {"this_property": ["r²SCAN single point with electric field gradients (14 atoms, 240 k-points): 12 s on 4 vCPUs (Intel Xeon).", "r²SCAN single point (14 atoms, 240 k-points): 21 s on 4 vCPUs (Intel Xeon).", "Together these used 2.2 vCPU-minutes."]}}